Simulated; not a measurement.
{"formula": "Ba2CeYO6", "space_group": "P2_1/c", "property": "relaxed structure and formation energy", "method": {"name": "r²SCAN", "program": "dft", "known_error": "On oxides and halides in our tests, it missed measured formation enthalpies by 0.07 eV per atom and volumes by 1% on average. Its competing phases and elements may have used any of our builds. Put on one zero, their energies agreed within 0.13 meV per atom in nine of ten, but about one magnetic run in fifty ended in another state."}, "notes": ["A learned potential took the relaxation's first steps, and DFT finished it. No distortion of lower symmetry was looked for, except any that an order of spins or orbitals brings, so the crystal may be unstable against one.", "The hull is built from a list of measured and predicted phases of these elements, in the same method. Most of those were relaxed by a learned potential and then loosely by DFT, which in a few left the potential's cell as it was.", "In our tests the cohesive energies of 22 transition metals missed by 0.4 eV per atom on average, and a compound carries its elements' errors in proportion.", "The states at the Fermi level are averaged over about 0.1 eV.", "A label such as O1 counts that element's sites, in the structure's order.", "Through its 9 O, Ba shares faces with 1 Ce and 1 Y, edges with 6 Ba, 3 Ce and 3 Y, and corners with 6 Ba. Through its 6 O, Ce shares faces with 2 Ba, edges with 6 Ba, and corners with 6 Y. Through its 6 O, Y shares faces with 2 Ba, edges with 6 Ba, and corners with 6 Ce.", "The formation energy is relative to bcc Ba, fcc Ce, hcp Y (ferromagnetic in r²SCAN, unlike the real metal; the moments lower that metal by about 40 meV per Y atom) and O₂ molecules.", "r²SCAN leaves the 4f electron of trivalent Ce at the Fermi level, which can make an insulator a metal. A partly filled 4f shell has several states in r²SCAN, and a calculation can end in one that is up to 0.1 eV per atom above the lowest.", "Without a U, r²SCAN can turn an insulating oxide or halide with moments into a metal.", "r²SCAN can give a metal moments that are too large, or that the real one lacks, and can choose the wrong order."], "caution": "Some of these results are doubtful; see the notes after them.", "values": {"formation_energy_eV_per_atom": -3.199, "energy_above_hull_meV_per_atom": 83, "cohesive_energy_eV_per_atom": 6.12, "band_gap_eV": 0.0, "states_at_fermi_level_per_eV_per_atom": 0.52, "unenhanced_sommerfeld_coefficient_mJ_per_K2_per_mol_of_atoms": 1.23, "density_g_per_cm3": 5.92, "volume_Å3_per_atom": 16.82, "magnetic_order": "ferromagnetic", "kind_of_order_is_decided_in_this_method": false, "net_moment_μB_per_formula_unit": 1.0, "dimensions_of_bonding": 3, "is_polar": false, "nearest_neighbours_Å": {"Ce–O": 2.22, "Y–O": 2.24, "Ba–O": 2.7}, "neighbours": {"Ba": "9 O at 2.70 to 3.33 Å [3 more O at 3.53 to 3.57 Å]", "Ce": "6 O at 2.22 Å [CeO₆ octahedron]", "Y": "6 O (4 at 2.24 and 2 at 2.25 Å) [YO₆ octahedron]", "O1": "1 Ce at 2.22 Å, 1 Y at 2.24 Å and 3 Ba (1 at 2.75, 1 at 2.91 and 1 at 3.21 Å)", "O2": "1 Ce at 2.22 Å, 1 Y at 2.24 Å and 3 Ba (1 at 2.75, 1 at 2.92 and 1 at 3.20 Å)", "O3": "1 Ce at 2.22 Å, 1 Y at 2.25 Å and 3 Ba (1 at 2.70, 1 at 2.94 and 1 at 3.33 Å)"}, "shortest_distances_of_other_pairs_Å": {"Ba–Y": 3.69, "Ba–Ce": 3.7}, "lowest_mixture_of_other_formulas": [{"formula": "BaCeO3", "space_group": "Pnma", "share_of_atoms": 0.5, "formation_energy_eV_per_atom": -3.428, "structure_is_from": "the Materials Project"}, {"formula": "BaY2O4", "space_group": "Pnma", "share_of_atoms": 0.35, "formation_energy_eV_per_atom": -3.585, "structure_is_from": "the Materials Project"}, {"formula": "BaO2", "space_group": "I4/mmm", "share_of_atoms": 0.15, "formation_energy_eV_per_atom": -2.087, "structure_is_from": "the Materials Project"}], "energy_above_that_mixture_meV_per_atom": 83}, "structure": {"cell": {"a": 6.217, "b": 6.186, "c": 10.733, "beta": 125.43}, "sites": [["Ba", "4e", 0.2434, 0.0183, 0.7505], ["Ce", "2a", 0, 0, 0], ["Y", "2d", 0.5, 0, 0.5], ["O", "4e", 0.1859, 0.2297, 0.4589], ["O", "4e", 0.2299, 0.7262, 0.4594], ["O", "4e", 0.3227, 0.014, 0.2484]], "relaxed_in": "r²SCAN", "before_relaxation": {"source": "a calculated one from the Alexandria database", "space_group": "P2_1/c", "cell": {"a": 6.268, "b": 6.257, "c": 10.835, "beta": 125.33}, "sites": [["Ba", "4e", 0.2419, 0.0213, 0.7502], ["Ce", "2a", 0, 0, 0], ["Y", "2d", 0.5, 0, 0.5], ["O", "4e", 0.1834, 0.2289, 0.4582], ["O", "4e", 0.2304, 0.7247, 0.459], ["O", "4e", 0.323, 0.016, 0.2482]]}}, "notes_on_the_results": {"notes": ["Another structure of this formula, one built by analogy with a form of Ba₂YUO₆, in space group Fm-3m, lies 31 meV per atom above the crystal.", "The magnetic order is undecided, since the lowest states are too close to rank with confidence."]}, "run_times": {"relaxation_and_ground_state": ["The learned potential PET-MAD, first guess at the structure, which DFT may not use (20 atoms): 13 s on 4 vCPUs (AMD EPYC).", "r²SCAN single point, 2 runs (20 atoms): 26 s (60 k-points, light settings) and 29 s (36 k-points, spin-polarised) on 4 vCPUs (Intel Xeon).", "r²SCAN single point, 68 runs: from 9 s (20 atoms, 60 k-points, spin-polarised, light settings) to 1.8 min (20 atoms, 280 k-points, spin-polarised) on 16 vCPUs, summing to 33 min.", "r²SCAN relaxation (20 atoms, 120 k-points, spin-polarised, 5 steps): 56 s on 16 vCPUs (Intel Xeon).", "r²SCAN single point with band energies, 2 runs (20 atoms, 280 k-points, spin-polarised): 66 s (bands at 209 k-points) and 79 s (bands at 67 k-points) on 16 vCPUs (Intel Xeon).", "Together these used 9.7 vCPU-hours."]}}